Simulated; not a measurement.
{"formula": "La2Ir2Ga3", "space_group": "C2/m", "property": "relaxed structure and formation energy", "method": {"name": "r²SCAN", "program": "dft", "known_error": "On alloys and other crystals with few anions or none in our tests, it missed measured formation enthalpies by 0.05 eV per atom and volumes by 1.5% on average. Its competing phases and elements may have used any of our builds. Put on one zero, their energies agreed within 0.13 meV per atom in nine of ten, but about one magnetic run in fifty ended in another state."}, "notes": ["A learned potential took the relaxation's first steps, and DFT finished it. No distortion of lower symmetry was looked for, except any that an order of spins or orbitals brings, so the crystal may be unstable against one.", "The values with spin–orbit coupling rest on a further run, with no atom moved. All the others leave it out.", "The hull is built from a list of measured and predicted phases of these elements, in the same method. Most of those were relaxed by a learned potential and then loosely by DFT, which in a few left the potential's cell as it was.", "In our tests the cohesive energies of 22 transition metals missed by 0.4 eV per atom on average, and a compound carries its elements' errors in proportion.", "The states at the Fermi level are averaged over about 0.1 eV.", "A label such as Ga1 counts that element's sites, in the structure's order.", "The formation energy is relative to double hcp La, fcc Ir and α-Ga.", "Our list of phases has no other structure of this formula, so none was compared."], "values": {"formation_energy_eV_per_atom": -0.792, "energy_above_hull_meV_per_atom": 50, "cohesive_energy_eV_per_atom": 5.17, "band_gap_eV": 0.0, "states_at_fermi_level_per_eV_per_atom": 0.55, "unenhanced_sommerfeld_coefficient_mJ_per_K2_per_mol_of_atoms": 1.29, "density_g_per_cm3": 10.0, "volume_Å3_per_atom": 20.67, "magnetic_order": "none", "formation_energy_with_spin_orbit_eV_per_atom": -0.785, "band_gap_with_spin_orbit_eV": 0.0, "states_at_fermi_level_with_spin_orbit_per_eV_per_atom": 0.54, "dimensions_of_bonding": 3, "is_polar": false, "nearest_neighbours_Å": {"Ir–Ga": 2.57, "La–Ir": 3.07}, "neighbours": {"La": "4 Ir (1 at 3.07, 2 at 3.10 and 1 at 3.25 Å), 8 Ga at 3.18 to 3.46 Å and 3 La (1 at 3.66 and 2 at 3.78 Å)", "Ir": "5 Ga (2 at 2.57, 1 at 2.61 and 2 at 2.65 Å), 1 Ir at 3.04 Å and 4 La (1 at 3.07, 2 at 3.10 and 1 at 3.25 Å)", "Ga1": "4 Ir at 2.57 Å, 2 Ga at 2.85 Å and 6 La (2 at 3.41 and 4 at 3.46 Å) [icosahedron]", "Ga2": "3 Ir (1 at 2.61 and 2 at 2.65 Å), 3 Ga (1 at 2.85 and 2 at 2.86 Å) and 5 La (2 at 3.18, 1 at 3.21 and 2 at 3.45 Å)"}, "lowest_mixture_of_other_formulas": [{"formula": "LaIrGa", "space_group": "Pnma", "share_of_atoms": 0.536, "formation_energy_eV_per_atom": -0.853, "structure_is_by_analogy": true}, {"formula": "La2Ir3Ga5", "space_group": "Ibam", "share_of_atoms": 0.357, "formation_energy_eV_per_atom": -0.831, "structure_is_from": "Alexandria"}, {"formula": "LaGa2", "space_group": "P6/mmm", "share_of_atoms": 0.107, "formation_energy_eV_per_atom": -0.819, "structure_is_from": "the Materials Project"}], "energy_above_that_mixture_meV_per_atom": 50}, "structure": {"cell": {"a": 10.711, "b": 4.149, "c": 7.318, "beta": 117.15}, "sites": [["La", "4i", 0.3581, 0, 0.2363], ["Ir", "4i", 0.3666, 0, 0.7973], ["Ga", "2a", 0, 0, 0], ["Ga", "4i", 0.1469, 0, 0.4372]], "relaxed_in": "r²SCAN", "before_relaxation": {"source": "a calculated one from the Alexandria database", "space_group": "C2/m", "cell": {"a": 10.562, "b": 4.213, "c": 7.317, "beta": 115.99}, "sites": [["La", "4i", 0.3564, 0, 0.2337], ["Ir", "4i", 0.368, 0, 0.7954], ["Ga", "2a", 0, 0, 0], ["Ga", "4i", 0.1419, 0, 0.4394]]}}, "notes_on_the_results": {"notes": ["No lower state came from starting with parallel or opposed spins."]}, "run_times": {"relaxation_and_ground_state": ["The learned potential PET-MAD, first guess at the structure, which DFT may not use (7 atoms): 14 s on 4 vCPUs (AMD EPYC).", "r²SCAN single point, 7 runs (7 atoms): from 11 s (240 k-points, light settings) to 27 s (240 k-points, spin-polarised, light settings) on 4 vCPUs (AMD EPYC), summing to 2.1 min.", "r²SCAN single point, 5 runs: from 10 s (7 atoms, 672 k-points) to 20 s (14 atoms, 120 k-points, spin-polarised, light settings) on 16 vCPUs (AMD EPYC), summing to 78 s.", "r²SCAN relaxation (7 atoms, 288 k-points, 7 steps): 13 s on 16 vCPUs (AMD EPYC).", "r²SCAN single point with band energies (7 atoms, 300 k-points, bands at 424 k-points): 12 s on 16 vCPUs (AMD EPYC).", "r²SCAN single point with density of states (7 atoms, 144 k-points, 1,152-point k-mesh for the density of states): 9 s on 16 vCPUs (AMD EPYC).", "r²SCAN+SOC single point with density of states (7 atoms, 144 k-points, 1,152-point k-mesh for the density of states): 30 s on 16 vCPUs (AMD EPYC).", "Together these used 47 vCPU-minutes."]}}